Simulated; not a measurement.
{"formula": "AgZn2Al3", "space_group": "Cmc2_1", "property": "relaxed structure and formation energy", "method": {"name": "r²SCAN", "program": "dft", "known_error": "On alloys and other crystals with few anions or none in our tests, it missed measured formation enthalpies by 0.05 eV per atom and volumes by 1.5% on average. Its competing phases and elements may have used any of our builds. Put on one zero, their energies agreed within 0.13 meV per atom in nine of ten, but about one magnetic run in fifty ended in another state."}, "notes": ["A learned potential took the relaxation's first steps, and DFT finished it. No distortion of lower symmetry was looked for, except any that an order of spins or orbitals brings, so the crystal may be unstable against one.", "The hull is built from a list of measured and predicted phases of these elements, in the same method. Most of those were relaxed by a learned potential and then loosely by DFT, which in a few left the potential's cell as it was.", "In our tests the cohesive energies of 22 transition metals missed by 0.4 eV per atom on average, and a compound carries its elements' errors in proportion.", "The states at the Fermi level are averaged over about 0.1 eV.", "A label such as Al1 counts that element's sites, in the structure's order.", "The formation energy is relative to fcc Ag, hcp Zn and fcc Al.", "Our list of phases has no other structure of this formula, so none was compared."], "values": {"formation_energy_eV_per_atom": 0.063, "energy_above_hull_meV_per_atom": 87, "cohesive_energy_eV_per_atom": 2.7, "band_gap_eV": 0.0, "states_at_fermi_level_per_eV_per_atom": 0.21, "unenhanced_sommerfeld_coefficient_mJ_per_K2_per_mol_of_atoms": 0.49, "density_g_per_cm3": 5.23, "volume_Å3_per_atom": 16.92, "magnetic_order": "none", "dimensions_of_bonding": 3, "is_polar": true, "nearest_neighbours_Å": {"Zn–Al": 2.54, "Ag–Zn": 2.64}, "neighbours": {"Ag": "4 Zn (2 at 2.64 and 2 at 2.67 Å), 4 Al (1 at 2.71, 2 at 2.74 and 1 at 2.77 Å) and 2 Ag at 2.98 Å", "Zn": "6 Al at 2.54 to 2.71 Å, 1 Zn at 2.63 Å and 2 Ag at 2.64 and 2.67 Å", "Al1": "4 Zn (2 at 2.61 and 2 at 2.70 Å), 2 Ag at 2.71 and 2.77 Å and 2 Al at 3.10 Å", "Al2": "4 Zn at 2.54 to 2.71 Å, 1 Ag at 2.74 Å and 5 Al (2 at 2.94, 2 at 3.09 and 1 at 3.10 Å)"}, "lowest_mixture_of_other_formulas": [{"formula": "AgZn2", "space_group": "Fd-3m", "share_of_atoms": 0.5, "formation_energy_eV_per_atom": -0.048, "structure_is_by_analogy": true}, {"formula": "Al", "share_of_atoms": 0.5}], "energy_above_that_mixture_meV_per_atom": 87}, "structure": {"cell": {"a": 11.216, "b": 6.163, "c": 5.875}, "sites": [["Ag", "4a", 0, 0.043, 0], ["Zn", "8b", 0.1175, 0.2821, 0.2989], ["Al", "4a", 0, 0.3679, 0.6893], ["Al", "8b", 0.2416, 0.0058, 0.0553]], "relaxed_in": "r²SCAN", "before_relaxation": {"source": "a calculated one from the Alexandria database", "space_group": "Cmc2_1", "cell": {"a": 11.358, "b": 6.401, "c": 5.767}, "sites": [["Ag", "4a", 0, 0.0409, 0], ["Zn", "8b", 0.1173, 0.2851, 0.299], ["Al", "4a", 0, 0.3646, 0.7091], ["Al", "8b", 0.2396, 0.0054, 0.0548]]}}, "notes_on_the_results": {"notes": ["No lower state came from starting with parallel spins."]}, "run_times": {"relaxation_and_ground_state": ["The learned potential PET-MAD, first guess at the structure, which DFT may not use (12 atoms): 13 s on 4 vCPUs (Intel Xeon).", "r²SCAN single point, 5 runs (12 atoms): from 12 s (180 k-points, light settings) to 25 s (180 k-points, spin-polarised, light settings) on 4 vCPUs (AMD EPYC), summing to 93 s.", "r²SCAN relaxation (12 atoms, 200 k-points, 5 steps): 9 s on 16 vCPUs (AMD EPYC).", "r²SCAN single point with band energies (12 atoms, 240 k-points, bands at 179 k-points): 13 s on 16 vCPUs (AMD EPYC).", "Together these used 13 vCPU-minutes."]}}